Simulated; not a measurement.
{"formula": "Fe5Rh6Ge", "space_group": "P2/m", "property": "Bader charges", "method": {"name": "r²SCAN, with Bader's analysis of the density", "program": "our DFT code", "known_error": "In our tests on over 100 crystals, our DFT code's and VASP's mean charges of an element differed by 0.01 e in the median, and by about 0.3 e at most, in perchlorates, where our DFT code's match a calculation with all the electrons."}, "notes": ["Sites are numbered by element in the order of the structure's list, and are given only where an element's atoms differ by 0.05 e or more.", "A Bader charge is not an oxidation state: in a salt it's usually smaller, and in an alloy it also counts how the atoms share the space.", "Our own script averages the atoms' charges, and gives any maximum of the density on a bond between two like atoms of a non-metal or metalloid to those atoms.", "Electrons between the atoms, as in an electride, count as an atom's unless the density has a maximum there.", "The remaining notes are on the crystal's structure and ground state.", "r²SCAN puts the magnetic metals Cr, Fe and Co too low in energy beside many of their compounds, so one that has been made can seem unstable, most of all where that element is among its competing phases.", "r²SCAN can give a metal moments that are too large, or that the real one lacks, and can choose the wrong order."], "caution": "The crystal's structure or ground state is in some doubt; see the notes after the results.", "structure": {"cell": {"a": 4.298, "b": 5.815, "c": 6.657, "beta": 104.69}, "sites": [["Fe", "1a", 0, 0, 0], ["Fe", "2m", 0.3561, 0, 0.6562], ["Fe", "2n", 0.3565, 0.5, 0.6538], ["Rh", "2j", 0.5, 0.2504, 0], ["Rh", "4o", 0.1323, 0.2508, 0.3215], ["Ge", "1b", 0, 0.5, 0]], "relaxed_in": "r²SCAN", "starting_structure": "a calculated one from the Alexandria database"}, "values": {"mean_charges_e": {"Fe": 0.68, "Rh": -0.63, "Ge": 0.37}, "charges_of_unlike_sites_e": {"Rh1": -0.57, "Rh2": -0.65}, "mean_basin_volumes_Å3": {"Fe": 10.3, "Rh": 16.2, "Ge": 12.2}}, "ground_state": {"method": "r²SCAN", "program": "our DFT code", "energy_above_hull_meV_per_atom": 5, "magnetic_order": "ferromagnetic"}, "notes_on_the_results": {"notes": ["The remaining notes are on the crystal's structure and ground state.", "The ground state leaves out spin–orbit coupling, which is strong on Rh, and can change or remove the moments, and with them the order and any gap."]}, "run_times": {"this_property": ["Our DFT code, r²SCAN single point with Bader charges (12 atoms, 540 k-points, spin-polarised): 80 s on 16 vCPUs (AMD EPYC)."]}}